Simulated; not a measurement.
{"formula": "C14H15NO5", "space_group": "P1", "property": "electric field gradients and quadrupole couplings", "method": {"name": "r²SCAN+rVV10", "program": "dft", "known_error": "In our tests on 74 crystals, 83 quadrupole couplings of various elements lay typically 10% from the measured ones, and within 25% four times in five, though small ones can be far off."}, "notes": ["The gradients are for atoms at rest. Vzz is the tensor's principal value of largest size. A coupling is the size of eQVzz/h, for the isotope's tabulated quadrupole moment Q (Stone, IAEA, INDC(NDS)-0833, 2021). A site's number counts its element's sites in the structure's order.", "Our tests had no ²H, and no ¹⁴N in a molecule. Where water or a CH₃, NH₃ or NH₄ group turns, a measured coupling is an average, and can be far smaller.", "The remaining notes are on the crystal's structure and ground state.", "In a crystal of molecules, the gap in r²SCAN+rVV10 was typically 35 to 45% narrower than by G₀W₀ in our tests."], "caution": "Some of these results are doubtful; see the notes after them.", "values": {"sites": {"C1": {"Vzz_1e21_V_per_m2": -3.88, "asymmetry": 0.26}, "C2": {"Vzz_1e21_V_per_m2": -1.25, "asymmetry": 0.93}, "C3": {"Vzz_1e21_V_per_m2": -3.59, "asymmetry": 0.22}, "C4": {"Vzz_1e21_V_per_m2": 1.97, "asymmetry": 0.41}, "C5": {"Vzz_1e21_V_per_m2": 3.87, "asymmetry": 0.43}, "C6": {"Vzz_1e21_V_per_m2": -0.74, "asymmetry": 0.56}, "C7": {"Vzz_1e21_V_per_m2": 3.46, "asymmetry": 0.15}, "C8": {"Vzz_1e21_V_per_m2": 3.36, "asymmetry": 0.06}, "C9": {"Vzz_1e21_V_per_m2": 3.68, "asymmetry": 0.2}, "C10": {"Vzz_1e21_V_per_m2": 1.26, "asymmetry": 0.33}, "C11": {"Vzz_1e21_V_per_m2": -3.78, "asymmetry": 0.25}, "C12": {"Vzz_1e21_V_per_m2": 1.4, "asymmetry": 0.44}, "C13": {"Vzz_1e21_V_per_m2": 4.28, "asymmetry": 0.25}, "C14": {"Vzz_1e21_V_per_m2": 0.9, "asymmetry": 0.8}, "H1": {"Vzz_1e21_V_per_m2": 2.68, "asymmetry": 0.05, "isotope": "2H", "quadrupole_coupling_size_MHz": 0.185, "highest_NQR_line_MHz": 0.141}, "H2": {"Vzz_1e21_V_per_m2": 2.82, "asymmetry": 0.06, "isotope": "2H", "quadrupole_coupling_size_MHz": 0.195, "highest_NQR_line_MHz": 0.149}, "H3": {"Vzz_1e21_V_per_m2": 2.94, "asymmetry": 0.08, "isotope": "2H", "quadrupole_coupling_size_MHz": 0.203, "highest_NQR_line_MHz": 0.156}, "H4": {"Vzz_1e21_V_per_m2": 2.62, "asymmetry": 0.08, "isotope": "2H", "quadrupole_coupling_size_MHz": 0.181, "highest_NQR_line_MHz": 0.139}, "H5": {"Vzz_1e21_V_per_m2": 2.69, "asymmetry": 0.07, "isotope": "2H", "quadrupole_coupling_size_MHz": 0.186, "highest_NQR_line_MHz": 0.142}, "H6": {"Vzz_1e21_V_per_m2": 2.87, "asymmetry": 0.04, "isotope": "2H", "quadrupole_coupling_size_MHz": 0.199, "highest_NQR_line_MHz": 0.151}, "H7": {"Vzz_1e21_V_per_m2": 2.66, "asymmetry": 0.06, "isotope": "2H", "quadrupole_coupling_size_MHz": 0.184, "highest_NQR_line_MHz": 0.141}, "H8": {"Vzz_1e21_V_per_m2": 1.83, "asymmetry": 0.06, "isotope": "2H", "quadrupole_coupling_size_MHz": 0.126, "highest_NQR_line_MHz": 0.097}, "H9": {"Vzz_1e21_V_per_m2": 2.8, "asymmetry": 0.03, "isotope": "2H", "quadrupole_coupling_size_MHz": 0.194, "highest_NQR_line_MHz": 0.147}, "H10": {"Vzz_1e21_V_per_m2": 2.79, "asymmetry": 0.03, "isotope": "2H", "quadrupole_coupling_size_MHz": 0.193, "highest_NQR_line_MHz": 0.146}, "H11": {"Vzz_1e21_V_per_m2": 2.75, "asymmetry": 0.03, "isotope": "2H", "quadrupole_coupling_size_MHz": 0.19, "highest_NQR_line_MHz": 0.144}, "H12": {"Vzz_1e21_V_per_m2": 2.88, "asymmetry": 0.08, "isotope": "2H", "quadrupole_coupling_size_MHz": 0.199, "highest_NQR_line_MHz": 0.153}, "H13": {"Vzz_1e21_V_per_m2": 2.8, "asymmetry": 0.04, "isotope": "2H", "quadrupole_coupling_size_MHz": 0.194, "highest_NQR_line_MHz": 0.147}, "H14": {"Vzz_1e21_V_per_m2": 2.78, "asymmetry": 0.03, "isotope": "2H", "quadrupole_coupling_size_MHz": 0.192, "highest_NQR_line_MHz": 0.146}, "H15": {"Vzz_1e21_V_per_m2": 2.08, "asymmetry": 0.21, "isotope": "2H", "quadrupole_coupling_size_MHz": 0.144, "highest_NQR_line_MHz": 0.115}, "O1": {"Vzz_1e21_V_per_m2": 14.1, "asymmetry": 0.52, "isotope": "17O", "quadrupole_coupling_size_MHz": 8.7, "highest_NQR_line_MHz": 2.49}, "O2": {"Vzz_1e21_V_per_m2": -13.9, "asymmetry": 0.18, "isotope": "17O", "quadrupole_coupling_size_MHz": 8.6, "highest_NQR_line_MHz": 2.56}, "O3": {"Vzz_1e21_V_per_m2": -12.6, "asymmetry": 0.51, "isotope": "17O", "quadrupole_coupling_size_MHz": 7.81, "highest_NQR_line_MHz": 2.24}, "O4": {"Vzz_1e21_V_per_m2": -11.3, "asymmetry": 0.69, "isotope": "17O", "quadrupole_coupling_size_MHz": 6.98, "highest_NQR_line_MHz": 1.94}, "O5": {"Vzz_1e21_V_per_m2": 15.1, "asymmetry": 0.13, "isotope": "17O", "quadrupole_coupling_size_MHz": 9.35, "highest_NQR_line_MHz": 2.79}, "N": {"Vzz_1e21_V_per_m2": -2.73, "asymmetry": 0.88, "Vzz_axis": "at 55° to the line to its nearest atom, an H", "isotope": "14N", "quadrupole_coupling_size_MHz": 1.35, "highest_NQR_line_MHz": 1.31}}}, "structure": {"cell": {"a": 5.208, "b": 5.815, "c": 10.279, "alpha": 88, "beta": 76.31, "gamma": 80.93}, "sites": [["C", "1a", 0, 0, 0], ["C", "1a", 0.0086, 0.8407, 0.8957], ["C", "1a", 0.2326, 0.7085, 0.2673], ["C", "1a", 0.247, 0.5404, 0.1702], ["C", "1a", 0.3853, 0.0603, 0.344], ["C", "1a", 0.4163, 0.8661, 0.2474], ["C", "1a", 0.4448, 0.5284, 0.054], ["C", "1a", 0.4644, 0.1697, 0.5626], ["C", "1a", 0.5679, 0.3973, 0.5119], ["C", "1a", 0.5938, 0.071, 0.675], ["C", "1a", 0.617, 0.8457, 0.1296], ["C", "1a", 0.6347, 0.6805, 0.0302], ["C", "1a", 0.8363, 0.6836, 0.9083], ["C", "1a", 0.8546, 0.5194, 0.7973], ["H", "1a", 0.0064, 0.5558, 0.7093], ["H", "1a", 0.1007, 0.4226, 0.1854], ["H", "1a", 0.1647, 0.8472, 0.8056], ["H", "1a", 0.1751, 0.1135, 0.3924], ["H", "1a", 0.2468, 0.2031, 0.5969], ["H", "1a", 0.4497, 0.3991, 0.9799], ["H", "1a", 0.4659, 0.2096, 0.2931], ["H", "1a", 0.4895, 0.8307, 0.4948], ["H", "1a", 0.5137, 0.1769, 0.765], ["H", "1a", 0.5541, 0.8942, 0.6988], ["H", "1a", 0.6625, 0.531, 0.77], ["H", "1a", 0.7325, 0.9714, 0.4124], ["H", "1a", 0.8105, 0.0652, 0.6451], ["H", "1a", 0.907, 0.3403, 0.8293], ["H", "1a", 0.9362, 0.5897, 0.3919], ["O", "1a", 0.0402, 0.7263, 0.3812], ["O", "1a", 0.1511, 0.1399, 0.9985], ["O", "1a", 0.441, 0.5804, 0.5702], ["O", "1a", 0.7795, 0.3769, 0.4203], ["O", "1a", 0.7948, 0.9981, 0.1145], ["N", "1a", 0.5295, 0.9944, 0.453]], "relaxed_in": "r²SCAN+rVV10", "starting_structure": "a measured one from the Crystallography Open Database"}, "ground_state": {"method": "r²SCAN+rVV10", "program": "dft", "energy_above_hull_meV_per_atom": 164, "magnetic_order": "none"}, "notes_on_the_results": {"notes": ["By Löwdin's projections, N's p orbital along the axis of Vzz holds 1.42 electrons, and the two across it 1.27 each on average. These counts move charge from anions to cations, so they compare only between sites with like neighbours, and to about 0.03 electron. In our tests an imbalance of under 0.2 electron followed the gradient poorly.", "Where the asymmetry is near 1, Vzz's sign and axis say little."]}, "run_times": {"this_property": ["r²SCAN+rVV10 single point with electric field gradients (35 atoms, 140 k-points): 30 s on 16 vCPUs (AMD EPYC).", "r²SCAN+rVV10 single point (35 atoms, 140 k-points): 37 s on 16 vCPUs (AMD EPYC).", "Together these used 18 vCPU-minutes."]}}